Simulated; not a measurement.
{"formula": "SrSi2", "space_group": "P4_332", "property": "Seebeck coefficient against doping and temperature", "of": {"carriers": "electrons"}, "method": {"name": "Boltzmann equation at a constant relaxation time, on r²SCAN's bands with spin–orbit coupling", "program": "The DFT code and BoltzTraP2 26.3.1", "known_error": "In our tests on six undoped semimetals at 300 K, it had the wrong sign in four, and missed the measured coefficients by 9 to 177 μV/K. In later tests with the DFT code on ScAs and WSi₂, whose bands overlap by over 1 eV, it had the right signs, and missed their small coefficients by up to 7 μV/K. In our tests on 18 doped crystals with gaps under 1 eV in r²SCAN, it missed 76 measured coefficients by 24 μV/K in the median, and nine in ten by under 100."}, "notes": ["BoltzTraP2 interpolated the bands from 150 k-points that symmetry leaves distinct, and misses further points near the edges by about 1 meV.", "Each mass is that of one parabolic band with as many electrons and the same conductivity or Seebeck coefficient. Those are of the electrons alone, and count the undoped crystal's own among them.", "While one sign of carrier conducts, the coefficient depends on how the relaxation time changes with energy, and not on its length. The second set of values has scattering in proportion to the density of states, which in doped crystals missed measurements by more, nearly always falling short, and sometimes had the wrong sign. Among undoped semimetals it had the measured sign in CoSi, NbP, NbAs, TaAs and ScAs, but on r²SCAN's bands not in Fe₂VAl.", "Doping only moves the Fermi level in the static crystal's bands, which is crude at 10²¹ per cm³. Phonon drag and polarons are left out, and whether the crystal can be so doped or so heated isn't calculated."], "caution": "Some of these results are doubtful; see the notes after them.", "structure": {"cell": {"a": 6.544}, "sites": [["Sr", "4a", 0.125, 0.125, 0.125], ["Si", "8c", 0.4218, 0.4218, 0.4218]], "relaxed_in": "r²SCAN", "starting_structure": "a measured one from the Crystallography Open Database"}, "values": {"net_doping_per_cm3": [1e+18, 1e+19, 1e+20, 1e+21], "seebeck_coefficient_microvolt_per_K": {"300 K": [44, 39, -10, -53], "600 K": [62, 60, 39, -69], "900 K": [62, 61, 49, -54]}, "seebeck_coefficient_with_scattering_by_density_of_states_microvolt_per_K": {"300 K": [91, 92, 96, -57], "600 K": [72, 72, 75, -22], "900 K": [73, 73, 72, 10]}, "conductivity_over_relaxation_time_1e18_per_ohm_m_s": {"300 K": [10, 10, 9.7, 25], "600 K": [20, 20, 18, 26], "900 K": [28, 28, 27, 29]}, "undoped_seebeck_coefficient_microvolt_per_K": {"300 K": 44, "600 K": 62, "900 K": 62}, "undoped_seebeck_coefficient_with_scattering_by_density_of_states_microvolt_per_K": {"300 K": 91, "600 K": 72, "900 K": 73}, "undoped_conductivity_over_relaxation_time_1e18_per_ohm_m_s": {"300 K": 10, "600 K": 20, "900 K": 28}, "undoped_carriers_of_each_sign_per_cm3": {"300 K": 7e+19, "600 K": 1.7e+20, "900 K": 2.9e+20}, "fermi_level_above_the_conduction_band_bottom_eV": {"300 K": [-0.01, 0.0, 0.01, 0.11], "600 K": [-0.03, -0.03, -0.01, 0.11], "900 K": [-0.04, -0.04, -0.02, 0.11]}, "conductivity_mass_in_electron_masses": {"300 K": [0.84, 0.85, 0.88, 1.1], "600 K": [1.0, 1.0, 1.1, 1.2], "900 K": [1.2, 1.2, 1.2, 1.2]}, "seebeck_mass_in_electron_masses": {"300 K": [2.8, 2.9, 2.9, 2.0], "600 K": [2.3, 2.3, 2.2, 1.8], "900 K": [1.9, 1.9, 1.9, 1.7]}, "highest_power_factor_over_relaxation_time_1e10_W_per_m_K2_s": {"300 K": 9.5, "600 K": 12, "900 K": 8.4}, "doping_at_that_power_factor_per_cm3": {"300 K": 6e+20, "600 K": 1e+21, "900 K": 1e+21}, "seebeck_coefficient_at_that_power_factor_microvolt_per_K": {"300 K": -76, "600 K": -69, "900 K": -54}, "overlap_of_these_bands_eV": 0.05}, "ground_state": {"method": "r²SCAN", "program": "dft", "energy_above_hull_meV_per_atom": 0, "magnetic_order": "none"}, "notes_on_the_results": {"notes": ["The undoped crystal's own electrons and holes change the coefficient by 10 μV/K or more up to 10²⁰ per cm³ at 300 K, up to 10²¹ at 600 K and up to 10²¹ at 900 K, and the second set's often at heavier doping and lower temperature too. Those values, of which some even have their sign reversed, hang on the overlap, and on giving electrons and holes the same relaxation time. r²SCAN can close a real gap. HSE06 gives these bands a gap of 0.05 eV.", "The bands have an overlap of 0.05 eV, against an overlap of 0.06 eV without spin–orbit coupling. A narrow gap or an overlap can change much with the method, and these results with it.", "Within 0.3 eV of their bottom, the conduction bands have minima at a point near k = (0.22, 0, 0) (6 valleys). Here k is in the reciprocal axes of the conventional cell. Valleys with a barrier of under 15 meV between them count as one.", "If the real crystal has a gap, even HSE06 may leave it too narrow or closed, since the structure was relaxed without one, which can move the bonds that set it.", "The undoped values hang on the overlap, and the coefficient above all on the assumption that electrons and holes have the same relaxation time.", "The highest power factor is sought among the dopings of 10¹⁷ to 10²¹ per cm³ that give the coefficient the carriers' own sign, and leave the Fermi level within 0.5 eV of the overlap. At 600 and 900 K it is still rising at one of those limits. At 300, 600 and 900 K its coefficient is under 100 μV/K in size, so the carriers' own conduction of heat would leave a poor thermoelectric.", "The remaining notes are on the crystal's structure and ground state.", "The ground state's bands, in r²SCAN, touch or overlap only slightly, and that functional can close a real gap."]}, "run_times": {"this_property": ["r²SCAN+SOC single point with band energies, 4 runs (12 atoms, 256 k-points): from 17 s (bands at 14 k-points) to 36 s (bands at 65 k-points) on 16 vCPUs (AMD EPYC), summing to 1.9 min.", "BoltzTraP2, band interpolation and Boltzmann transport (12 atoms, 18 bands, 150 irreducible k-points): 6 s on 4 vCPUs (AMD EPYC).", "BoltzTraP2, band interpolation and search for valleys (12 atoms, 18 bands, 150 irreducible k-points): 4 s on 4 vCPUs (AMD EPYC).", "Together these used 31 vCPU-minutes."]}}